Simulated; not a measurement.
{"formula": "SrGe7P12", "space_group": "R-3", "property": "electric field gradients and quadrupole couplings", "method": {"name": "r²SCAN", "program": "dft", "known_error": "In our tests on 74 crystals, 83 quadrupole couplings of various elements lay typically 10% from the measured ones, and within 25% four times in five, though small ones can be far off."}, "notes": ["The gradients are for atoms at rest. Vzz is the tensor's principal value of largest size. A coupling is the size of eQVzz/h, for the isotope's tabulated quadrupole moment Q (Stone, IAEA, INDC(NDS)-0833, 2021). A site's number counts its element's sites in the structure's order.", "The remaining notes are on the crystal's structure and ground state.", "The gap in r²SCAN is typically 20 to 30% too narrow, by our tests."], "caution": "Some of these results are doubtful; see the notes after them.", "values": {"sites": {"Sr": {"Vzz_1e21_V_per_m2": -2.74, "asymmetry": 0.0, "isotope": "87Sr", "quadrupole_coupling_size_MHz": 20.2, "highest_NQR_line_MHz": 3.37}, "Ge1": {"Vzz_1e21_V_per_m2": 2.28, "asymmetry": 0.0, "Vzz_axis": "along c", "isotope": "73Ge", "quadrupole_coupling_size_MHz": 10.8, "highest_NQR_line_MHz": 1.8}, "Ge2": {"Vzz_1e21_V_per_m2": -2.5, "asymmetry": 0.83, "Vzz_axis": "at 51° to its shortest bond (to P)", "isotope": "73Ge", "quadrupole_coupling_size_MHz": 11.9, "highest_NQR_line_MHz": 1.86}, "P1": {"Vzz_1e21_V_per_m2": -5.99, "asymmetry": 0.27}, "P2": {"Vzz_1e21_V_per_m2": -7.13, "asymmetry": 0.86}}}, "structure": {"cell": {"a": 12.709, "c": 9.214}, "sites": [["Sr", "3a", 0, 0, 0], ["Ge", "3b", 0, 0, 0.5], ["Ge", "18f", 0.0302, 0.429, 0.0465], ["P", "18f", 0.0046, 0.5696, 0.7033], ["P", "18f", 0.0664, 0.8949, 0.6853]], "relaxed_in": "r²SCAN", "starting_structure": "a guess, made by putting other elements into another crystal's structure, and relaxing or resizing it with learned potentials"}, "ground_state": {"method": "r²SCAN", "program": "dft", "energy_above_hull_meV_per_atom": 0, "magnetic_order": "none"}, "notes_on_the_results": {"notes": ["By Löwdin's projections, Ge1's p orbital along the axis of Vzz holds 0.77 electrons, and the two across it 0.83 each on average; Ge2's p orbital along the axis of Vzz holds 0.89 electrons, and the two across it 0.81 each on average. These counts move charge from anions to cations, so they compare only between sites with like neighbours, and to about 0.03 electron. In our tests an imbalance of under 0.2 electron followed the gradient poorly.", "Where the asymmetry is near 1, Vzz's sign and axis say little."]}, "run_times": {"this_property": ["r²SCAN single point with electric field gradients (20 atoms, 100 k-points): 7 s on 16 vCPUs (AMD EPYC).", "r²SCAN single point (20 atoms, 100 k-points): 9 s on 16 vCPUs (AMD EPYC).", "Together these used 4.3 vCPU-minutes."]}}